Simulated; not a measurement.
{"property": "binding of a point defect to a dislocation", "host": "CdTe", "host_structure": "zinc-blende", "dislocation": "30° Shockley partial", "burgers_vector": "1/6⟨112⟩, 2.68 Å long", "line": "⟨110⟩", "glide_plane": "{111}", "core": "Cd core", "form": "glide set, unreconstructed", "defect": "S in place of Te", "series": ["Substitutes for Te, and its vacancy, at the 30° Shockley partial (Cd core) in CdTe, by defect", "S in place of Te at the dislocations of CdTe, by dislocation"], "definition": "The defect's energy in the perfect crystal less that at its best place found at the core, each over the same cell without it, so that a positive value means attraction. The defect is defined by the atoms added and removed, and may take any shape. The main value has the Fermi level at the middle of each method's own gap, and on each side the charge that HSE06 makes stable there, among those found. The cores' own bands keep their filling.", "cell": "A periodic cell of 576 atoms, 18.5 Å long along the line, has two straight dislocations of opposite sign, joined by a ribbon of intrinsic stacking fault. Each lies 22 Å from the nearest other, and the cell was strained to cancel its mean stress, except along the line. The two cores are chemically unlike, and can carry opposite charges, which shifts each one's electrostatic potential. One dislocation takes the defect.", "method": "Plane-wave PAW DFT in our DFT code, at 0 K, with no vibrations or spin–orbit coupling. Every run has a cutoff of 330 eV (the middle of its fade, and below the program's default for many elements), with our DFT code's larger frozen core for Cd and Te, and Gaussian smearing of 0.01 eV. r²SCAN relaxed the structures, at its own lattice. The values in HSE06 and a dielectric-dependent r²SCAN hybrid (13.3% exact exchange, which is 1/ε∞ in r²SCAN) are single points on those. Each supercell's energy follows our DFT code's search for lower electronic states, magnetic ones included. The reference is a perfect supercell of 576 atoms with the same length along the line. Forces are under 0.02 eV/Å, at the k-point (¼, ¼, ¼). Charged cells have Kumagai and Oba's correction, with r²SCAN's static permittivity (a mean of 10.7), and the two cells are aligned by the potential at the atoms farthest from the cores. A charge counts only where our own test finds its carriers bound to the defect, and not spread through the cell or along a core. A carrier that only a hybrid's own relaxation would trap is missed.", "search": "At the core the learned potential PET-MAD made 57 relaxations, from unlike sites and from random leaps. At each charge of the main search another learned potential relaxed 35 starts. DFT relaxed 9 structures: the lowest of those and some sites picked for their strain or bonding, and at other charges its own lowest and some with a bond opened. The perfect crystal was searched likewise, with 3 in DFT.", "known_errors": "This kind of calculation missed its small check against measurements. In Si, r²SCAN binds neutral O 44% and neutral B 90% more strongly than measured, and neutral Au 53% more weakly, though measurements average over sites. A weaker check of sites, mostly against images of nitride alloys, passed with 9 of 10: in eight cases in GaN, AlN and diamond (four from one experiment) r²SCAN puts the solute on the observed side of the core, as its size alone would, and in GaN it picks the dislocation that gathers more Al, but not the one that gathers more Mg. Binding energies in other hosts, and the charge levels, are unchecked. In 15 repeats, a cell with 1.8 times the atoms changed r²SCAN's binding by 0.025 eV (3%) on average, and by up to 0.08 eV (20%) for a charged dopant in GaAs. In 5, a longer line changed it by 0.016 eV (1%) on average. In 29 random cases, two searches from different seeds, one twice as wide and neither with exchanges of atoms, gave main values within 0.05 eV in 25. For a vacancy and an interstitial in SiC they differed by 0.6 and 0.7 eV (19 and 66%). In 6 cases the energy at some charge differed by over 0.1 eV, so the other charges and the levels are less sure. On 67 bindings in 14 semiconductors, r²SCAN in VASP differed by 0.024 eV (2%) on average, and at most by 0.18 eV (43%), for Cu in InP. That leaves out five in which VASP ended in another spin state, and those in which it gave no value. In 58 tests of r²SCAN, PBEsol and RPBE on small cells, these settings gave forces within 0.5% of those at 600 eV with the default cores.", "charge": {"at_the_core": 0, "in_the_perfect_crystal": 0}, "binding_energy_eV": {"r²SCAN": 0.13, "HSE06": 0.14, "dielectric-dependent r²SCAN hybrid": 0.14}, "by_charge": {"+2": {"r²SCAN at the core": "leaves holes in a band", "r²SCAN in the perfect crystal": "leaves holes in a band"}, "0": {"r²SCAN at the core": "4 Cd at 2.50–2.62 Å, 0.0 μB", "r²SCAN in the perfect crystal": "4 Cd at 2.60 Å, 0.0 μB", "binding_eV": {"r²SCAN": 0.13, "HSE06": 0.14}}, "−2": {"r²SCAN at the core": "leaves electrons in a band", "r²SCAN in the perfect crystal": "leaves electrons in a band"}}, "charge_levels": {"about": "Transitions between the charges that count, in eV above the perfect crystal's valence edge, so with no shallow, hydrogen-like ones. HSE06 has only the charges that r²SCAN makes stable in or near its gap, at the core or in the crystal. The core's are given only within the window in which the clean core stays neutral, as judged by the clean array's bands and by opening or forming a bond to trap two carriers, with like trials of one.", "r²SCAN": {"crystal's_gap": 1.17, "in_the_perfect_crystal": "none found", "window": [0.36, 1.12], "at_the_core": "none found", "binding_eV_with_the_Fermi_level_at_the_window's_ends": [0.13, 0.13]}, "HSE06": {"crystal's_gap": 1.52, "in_the_perfect_crystal": "none found", "window": [0.38, 1.46], "at_the_core": "none found", "binding_eV_with_the_Fermi_level_at_the_window's_ends": [0.14, 0.14]}}, "by_place": {"about": "r²SCAN's binding at each unlike place that it relaxed, with the charge 0 there and in the perfect crystal.", "columns": ["x from the core's middle (Å)", "y", "the clean site's volume (% over the crystal's)", "nearest atoms", "binding (eV)"], "rows": [[0.0, 2.9, -1.3, "4 Cd at 2.50–2.62 Å", 0.13], [-3.9, 2.7, -0.5, "4 Cd at 2.56–2.62 Å", 0.04], [4.0, 2.7, 0.2, "4 Cd at 2.58–2.62 Å", 0.03], [-10.7, 10.2, 0.0, "4 Cd at 2.59–2.61 Å", 0.0, "between the dislocations"], [2.4, -1.1, 3.3, "4 Cd at 2.50–2.67 Å", -0.06]]}, "structures_in_r²SCAN": {"about": "Of the main states. Atoms are given in Å from the guest, with z along the line, and at the core y normal to {111}. The crystal's nearest neighbours are 2.84 Å apart. A Löwdin charge depends on its basis, and suits only a comparison of the two places.", "clean_core": {"period_ang": 4.64, "in_9.27_ang_of_line": {"rings_of_3_4_5_or_7_atoms": {}, "atoms_without_their_four_usual_neighbours": {"Cd bonded to 3 Te": 2}}, "shortest_and_longest_bonds_ang": {"Cd–Te": [2.75, 2.91]}, "least_and_greatest_bond_angle_deg": [93, 125]}, "at_the_core": {"ang_from_the_core's_middle": 2.9, "side": "the extra half-plane's (compressed)", "clean_site's_Voronoi_volume_percent_over_the_crystal's": -1.3, "clean_site's_neighbours": {"Cd": 4}, "nearest_atoms": "4 Cd at 2.50–2.62 Å", "ang_off_its_site": 0.03, "host_atoms_that_moved_over_0.3_bonds": 0, "Lowdin_charge_e": -1.11, "moment_added_to_the_cell_muB": 0.0, "atoms": ["S 0.00 0.00 0.00", "Cd -0.01 -2.50 -0.03", "Cd -1.27 0.86 -2.10", "Cd 2.48 0.80 -0.26", "Cd -1.27 0.82 2.14", "Te 3.86 -0.20 1.99", "Te -3.88 -0.20 -2.01", "Te 2.65 3.60 -0.20", "Te -1.32 3.63 2.29", "Te -1.32 3.65 -2.28", "Te 0.00 -0.02 -4.54", "Te -0.01 -0.03 4.58", "Te -2.29 -3.94 0.60", "Te 2.26 -3.94 -0.69", "Te -3.88 -0.19 2.56", "Te 3.87 -0.20 -2.56", "Cd 3.72 -3.01 1.63", "Cd -3.74 -3.00 -1.72"]}, "in_the_perfect_crystal": {"nearest_atoms": "4 Cd at 2.60 Å", "ang_off_its_site": 0.0, "host_atoms_that_moved_over_0.3_bonds": 0, "Lowdin_charge_e": -1.1, "moment_added_to_the_cell_muB": 0.0, "relaxation_volume_from_the_cell's_pressure_ang3": -22.9, "atoms": ["S 0.00 0.00 0.00", "Cd 0.00 -2.60 0.00", "Cd 2.45 0.87 0.00", "Cd -1.22 0.86 2.13", "Cd -1.22 0.86 -2.13", "Te -1.31 3.71 2.29", "Te -1.31 3.72 -2.29", "Te -3.94 0.00 2.29", "Te -3.94 0.00 -2.29", "Te 3.95 0.00 -2.28", "Te 3.95 0.00 2.28", "Te 1.31 -3.72 2.28", "Te 2.64 3.72 0.00", "Te 1.31 -3.73 -2.28", "Te -2.63 -3.73 0.00", "Te -0.01 0.00 4.57", "Te -0.01 0.00 -4.57"]}}, "run_times": ["r²SCAN relaxation of the host alone in the dipole's cell, with a search for lower electronic states, in our DFT code (576 atoms): 81 s on one H200.", "a search of a defect's sites and shapes, with the learned potential PET-MAD, 2 runs (576 atoms): 110 to 122 s each on 16 vCPUs (Intel Xeon).", "r²SCAN relaxation of the defect in the dipole's cell, with a search for lower electronic states, in our DFT code, 9 runs (576 atoms): 70 to 527 s each on one H100.", "relaxations with a learned potential, and not DFT, 6 runs (576 atoms): 4 to 8 s each on one shared H100.", "HSE06 single point of the defect in the dipole's cell, with a search for lower electronic states, in our DFT code (576 atoms): 181 s on one H100.", "HSE06 single point of the host alone in the dipole's cell, with a search for lower electronic states, in our DFT code (576 atoms): 143 s on one H200.", "r²SCAN relaxation of carriers that the clean core traps, in the dipole's cell, with a search for lower electronic states, in our DFT code, 2 runs (576 atoms): 77 to 381 s each on one H200.", "r²SCAN relaxation of carriers that the clean core traps, in the dipole's cell, with a search for lower electronic states, in our DFT code, 4 runs (576 atoms): 81 to 231 s each on one H100.", "dielectric-dependent r²SCAN hybrid single point of the defect in the dipole's cell, with a search for lower electronic states, in our DFT code (576 atoms): 246 s on one H100.", "dielectric-dependent r²SCAN hybrid single point of the host alone in the dipole's cell, with a search for lower electronic states, in our DFT code (576 atoms): 204 s on one H200.", "r²SCAN relaxation of the host alone in the perfect supercell, with a search for lower electronic states, in our DFT code (576 atoms): 61 s on one H100.", "r²SCAN relaxation of the defect in the perfect supercell, with a search for lower electronic states, in our DFT code, 3 runs (576 atoms): 70 to 84 s each on one H100.", "HSE06 single point of the defect in the perfect supercell, with a search for lower electronic states, in our DFT code (576 atoms): 183 s on one H100.", "HSE06 single point of the host alone in the perfect supercell, with a search for lower electronic states, in our DFT code (576 atoms): 135 s on one H200.", "dielectric-dependent r²SCAN hybrid single point of the defect in the perfect supercell, with a search for lower electronic states, in our DFT code (576 atoms): 246 s on one H100.", "dielectric-dependent r²SCAN hybrid single point of the host alone in the perfect supercell, with a search for lower electronic states, in our DFT code (576 atoms): 201 s on one H200."]}